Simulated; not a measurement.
{"formula": "Nb3SBr7", "space_group": "P3m1", "property": "lattice thermal conductivity", "of": {"temperature_K": 600}, "method": {"name": "the phonons' Boltzmann equation with three-phonon, four-phonon and isotope scattering, and wave-like tunnelling between branches, on forces from r²SCAN+rVV10", "program": "The DFT code, phono3py 4.13 and FourPhonon 1.3, with our own scripts for the force constants", "known_error": "In our test of r²SCAN+rVV10 near 300 K on 14 crystals of layers or chains, and none of molecules, it was typically a factor of 1.4 from the measured value, and mostly too high."}, "notes": ["The crystal is taken as perfectly ordered, and any mixing of its elements on one kind of site, as in a solid solution, would usually lower the conductivity, and greatly if their masses differ widely.", "The conductivity is a mean over directions, for the perfect lattice as it is at 0 K, whether or not that survives to this temperature.", "The force constants were fitted to the forces in 128 randomly displaced supercells, with Born charges found by perturbation theory with r²SCAN.", "Across weak bonds the value is the least sure: in three layered crystals, other random supercells moved it by 11 to 24%, and the ratio of the best direction to the worst by up to 37%.", "The strongest bonds set the cubic forces' share, which says little of a loosely held atom.", "The carriers' medians are weighted by the heat that each mode carries, and that of the free path needn't be the product of the other two. These medians follow whichever modes still carry the heat, so more scattering can raise them.", "The carriers' speed along a direction is only its part that way, and the figures that name no direction are of the mean.", "Branches are counted from the lowest at each wavevector.", "The phonons' mesh has 891 wavevectors, and a listed mode's share of the heat is that of all its equivalent wavevectors together. The modes nearest Γ also stand for the longer waves that the mesh misses, so their shares, and those of the lowest frequencies, depend on the mesh.", "Tunnelling between branches is in the conductivity, and is left out of the shares of the heat and of the medians.", "An element's sites are numbered in the order in which the structure lists them.", "Wavevectors q are in the reciprocal axes of the conventional cell."], "caution": "The crystal's structure or ground state is in some doubt; see the notes after the results.", "structure": {"cell": {"a": 7.114, "c": 6.32}, "sites": [["Nb", "3d", 0.1347, 0.8653, 0], ["S", "1a", 0, 0, 0.2729], ["Br", "1b", "1/3", "2/3", 0.7775], ["Br", "3d", 0.5017, 0.4983, 0.2283], ["Br", "3d", 0.8308, 0.1692, 0.7324]], "relaxed_in": "r²SCAN+rVV10", "starting_structure": "a calculated one from the Materials Project"}, "values": {"conductivity_W_per_m_K": 2.0, "conductivity_by_axis_W_per_m_K": {"a": 2.8, "b": 2.8, "c": 0.64}, "isotopically_pure_conductivity_W_per_m_K": 2.1, "conductivity_in_100_nm_grains_W_per_m_K": 1.5, "conductivity_by_axis_within_one_100_nm_grain_W_per_m_K": {"a": 2.1, "b": 2.1, "c": 0.44}, "frequency_below_which_heat_is_carried_in_100_nm_grains_cm-1": {"50%": 43, "90%": 92}, "percent_of_heat_by_the_lowest_three_branches_in_100_nm_grains": 83, "lattice_thermal_diffusivity_mm2_per_s": 1.3, "isochoric_heat_capacity_MJ_per_m3_K": 1.62, "heat_carriers": {"median_free_path_nm": 27, "median_speed_km_per_s": 2.2, "median_lifetime_ps": 11, "percent_of_heat_capacity_that_carries_half_the_heat": 1.2}, "heat_carriers_along_the_best_direction": {"median_speed_km_per_s": 2.0, "median_lifetime_ps": 8.8, "percent_of_heat_capacity_that_carries_half_the_heat": 0.7}, "heat_carriers_along_the_worst_direction": {"median_speed_km_per_s": 1.4, "median_lifetime_ps": 18, "percent_of_heat_capacity_that_carries_half_the_heat": 0.2}, "frequency_below_which_heat_is_carried_cm-1": {"50%": 35, "90%": 83}, "percent_of_heat_by_frequency_cm-1": {"0 to 20": 14, "20 to 40": 41, "40 to 60": 28, "60 to 80": 6, "80 to 100": 4, "100 to 120": 1, "120 to 140": 2, "over 140": 4}, "percent_of_heat_by_branch": {"1": 27, "2": 29, "3": 32, "4": 1, "5": 1, "6": 3, "7 to 33": 8}, "modes_that_carry_the_most_heat": [{"branch": 3, "at": "q = (1/9, 0, 0)", "equivalent_wavevectors": 6, "frequency_cm-1": 27, "speed_km_per_s": 4.4, "lifetime_ps": 24, "percent_of_heat": 4.8}, {"branch": 3, "at": "q = (0, 1/9, 1/11)", "equivalent_wavevectors": 6, "frequency_cm-1": 28, "speed_km_per_s": 4.2, "lifetime_ps": 26, "percent_of_heat": 3.7}, {"branch": 2, "at": "q = (1/9, 0, 0)", "equivalent_wavevectors": 6, "frequency_cm-1": 16, "speed_km_per_s": 2.7, "lifetime_ps": 41, "percent_of_heat": 2.9}, {"branch": 3, "at": "q = (1/9, 0, 1/11)", "equivalent_wavevectors": 6, "frequency_cm-1": 28, "speed_km_per_s": 4.2, "lifetime_ps": 19, "percent_of_heat": 2.8}, {"branch": 2, "at": "q = (1/9, 0, 1/11)", "equivalent_wavevectors": 6, "frequency_cm-1": 17, "speed_km_per_s": 2.5, "lifetime_ps": 40, "percent_of_heat": 2.0}, {"branch": 3, "at": "q = (1/9, 1/9, 1/11)", "equivalent_wavevectors": 12, "frequency_cm-1": 46, "speed_km_per_s": 3.9, "lifetime_ps": 8.2, "percent_of_heat": 1.7}, {"branch": 3, "at": "q = (0, 1/9, 2/11)", "equivalent_wavevectors": 6, "frequency_cm-1": 30, "speed_km_per_s": 3.3, "lifetime_ps": 21, "percent_of_heat": 1.6}, {"branch": 2, "at": "q = (0, 1/9, 1/11)", "equivalent_wavevectors": 6, "frequency_cm-1": 18, "speed_km_per_s": 2.5, "lifetime_ps": 26, "percent_of_heat": 1.4}], "heat_capacity_weighted_anharmonic_linewidth_percent_of_frequency": 1.9, "cubic_forces_at_classical_thermal_displacements_percent_of_harmonic": 21, "four_phonon_percent_of_heat_carrying_phonons_scattering": 8, "tunnelling_percent_of_conductivity": 6}, "ground_state": {"method": "r²SCAN+rVV10", "program": "dft", "energy_above_hull_meV_per_atom": 0, "magnetic_order": "none"}, "notes_on_the_results": {"notes": ["The conductivity would be 9% higher without four-phonon scattering, and 4% lower in the relaxation-time approximation.", "Our own correction for the longest sound waves, which phono3py's mesh samples poorly, gives 9% of the conductivity.", "The grains' walls are taken to scatter every phonon. The conductivity in grains includes 0.12 W/(m K) of tunnelling, which was calculated again with the walls' scattering added to the modes' widths. The values by axis within one grain include tunnelling.", "Tunnelling isn't calculated again for the mean values without four-phonon scattering and with one isotope of each element, but is held at 0.12 W/(m K).", "By the fitted force constants, the lowest optical mode at Γ is 70 cm⁻¹, with 99% of its kinetic energy on Br (67% on Br2 and 31% on Br3); and the lowest mode of the waves that double the cell, at A, is 22 cm⁻¹, moving the atoms mostly perpendicular to c, with 64% of its kinetic energy on Br (29% on Br2 and 25% on Br3) and 32% on Nb. Under 40 cm⁻¹ the fit can be off by tens of cm⁻¹, and can hide a weak instability. A mode can be low because its atoms are heavy, so these shares needn't show which atom is held most loosely.", "A separate calculation of its harmonic spectrum, by frozen waves, found no imaginary mode at its own wavevectors.", "The remaining notes are on the crystal's structure and ground state.", "At its size, the gap in r²SCAN+rVV10 is typically 20 to 40% too narrow, by our tests, and can be under half the real one."]}, "run_times": {"this_property": ["Drawing of randomly displaced supercells: 2 s on 4 vCPUs (AMD EPYC).", "r²SCAN+rVV10 single point, 132 runs: from 8 s (33 atoms, 2×2×2 k-mesh) to 25 s (55 atoms, 12 k-points) on 16 vCPUs (AMD EPYC), summing to 30 min.", "r²SCAN DFPT permittivity and Born charges with their ground state (11 atoms, 5×5×5 k-mesh, further k-points of its own for the field's response): 13 s on 16 vCPUs (AMD EPYC).", "phono3py and FourPhonon, phonon Boltzmann transport with three-phonon scattering and randomly sampled four-phonon processes, after a fit of force constants to given forces (11 atoms, 891 three-phonon q-points): 5.3 min on 16 vCPUs (AMD EPYC).", "Together these used 9.4 vCPU-hours."]}}